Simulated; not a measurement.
{"formula": "KTmTe2", "space_group": "R-3m", "property": "relaxed structure and formation energy", "method": {"name": "r²SCAN+rVV10", "program": "our DFT code"}, "notes": ["A learned potential took the relaxation's first steps, and DFT finished it. No distortion of lower symmetry was looked for, except any that an order of spins or orbitals brings, so the crystal may be unstable against one.", "The values with spin–orbit coupling rest on a further run, with no atom moved. All the others leave it out. In our tests on six compounds, our DFT code and VASP differed by 0.01 eV per atom on average in the coupling's effect on the formation energy.", "The hull is built from a list of measured and predicted phases of these elements, in the same method. Most of those were relaxed by a learned potential and then loosely by DFT, which in a few left the potential's cell as it was.", "The formation energy is relative to bcc K, hcp Tm (taken without spin, though weak 5d moments would lower that metal by about 25 meV per atom in r²SCAN with 4f frozen) and trigonal Te.", "Our list of phases has no other structure of this formula, so none was compared.", "Tm is calculated as trivalent, with its 4f electrons held in the core, so their moment and levels are left out. Its PAW file is pslibrary's, regenerated with an added f projector that was set by agreement with VASP.", "Holding 4f in the core leaves false steps in formation energy from one lanthanide to the next. The energy above the hull mostly cancels these steps. A frozen 4f shell overstates the lanthanides' contraction. In our r²SCAN tests against measured cells, insulators' volumes were typically 2% too large with Pr or Nd and 1 to 2% too small with Dy to Tm, against 0.5% too large with Y, La or Lu. Tm's empty 4f level may really lie below the conduction band, and narrow the gap.", "The gap in r²SCAN+rVV10 is typically 20 to 30% too narrow, by our tests.", "With spin–orbit coupling a gap in r²SCAN+rVV10 is usually too narrow, so it needn't be nearer the real one than the gap without.", "Its values with spin–orbit coupling are our DFT code's without it, plus the changes that VASP finds in r²SCAN, since our DFT code can't add it with our PAW files that hold 4f electrons in the core."], "structure": {"cell": {"a": 4.41, "c": 24.25}, "sites": [["K", "3a", 0, 0, 0], ["Tm", "3b", 0, 0, 0.5], ["Te", "6c", 0, 0, 0.2362]], "relaxed_in": "r²SCAN+rVV10", "before_relaxation": {"source": "a calculated one from the Alexandria database", "space_group": "R-3m", "cell": {"a": 4.452, "c": 24.707}, "sites": [["K", "3a", 0, 0, 0], ["Tm", "3b", 0, 0, 0.5], ["Te", "6c", 0, 0, 0.2353]]}}, "values": {"formation_energy_eV_per_atom": -1.629, "energy_above_hull_meV_per_atom": 0, "band_gap_eV": 1.61, "gap_is_direct": false, "least_direct_gap_eV": 2.68, "density_g_per_cm3": 5.65, "volume_Å3_per_atom": 34.04, "magnetic_order_without_4f_moments": "none", "formation_energy_with_spin_orbit_eV_per_atom": -1.615, "band_gap_with_spin_orbit_eV": 1.3, "least_direct_gap_with_spin_orbit_eV": 2.26, "dimensions_of_bonding": 3, "is_polar": false, "nearest_neighbours_Å": {"Tm–Te": 3.05, "K–Te": 3.47}, "neighbours": {"K": "6 Te at 3.47 Å [KTe₆ octahedron, angles 79 to 101°]", "Tm": "6 Te at 3.05 Å [TmTe₆ octahedron]", "Te": "3 Tm at 3.05 Å and 3 K at 3.47 Å"}, "lowest_mixture_of_other_formulas": [{"formula": "Tm2Te3", "space_group": "Fddd", "share_of_atoms": 0.625, "formation_energy_eV_per_atom": -1.635, "structure_is_from": "the Materials Project"}, {"formula": "K2Te", "space_group": "Fm-3m", "share_of_atoms": 0.375, "formation_energy_eV_per_atom": -1.205, "structure_is_from": "the Materials Project"}], "energy_above_that_mixture_meV_per_atom": -156}, "notes_on_the_results": {"notes": ["Through its 6 Te, Tm shares edges with 6 Tm. That count leaves out K.", "The relaxed crystal is itself among the listed phases, one built by analogy with a form of KErTe₂.", "No moments survive from a start with parallel spins.", "The band gap is indirect, from Γ to the zone-boundary point k = (0, 0.5, 1). The least direct gap lies at Γ. Here k is in the reciprocal axes of the conventional cell.", "In VASP's r²SCAN, the gap with spin–orbit coupling is 1.33 eV, against 1.65 eV without it. Its band edges weren't searched for again with spin–orbit coupling, so its gap with that may be too wide."], "on_the_method": {"known_error": "On compounds with a large volume per atom in our tests, it missed measured formation enthalpies by 0.06 eV per atom and volumes by 1.7% on average. Its competing phases and elements may have used any of our builds. Put on one zero, their energies agreed within 0.13 meV per atom in nine of ten, but about one magnetic run in fifty ended in another state."}}, "run_times": {"relaxation_and_ground_state": ["The learned potential PET-OMat, first guess at the structure, which DFT may not use (4 atoms): 7 s on 4 vCPUs (AMD EPYC).", "Our DFT code, r²SCAN+rVV10 single point, 2 runs (4 atoms): 9 s (75 k-points, spin-polarised) and 14 s (338 k-points) on 4 vCPUs (Intel Xeon).", "Our DFT code, r²SCAN+rVV10 relaxation (4 atoms, 75 k-points, 5 steps): 16 s on 4 vCPUs (Intel Xeon).", "Our DFT code, r²SCAN+rVV10 single point with band energies, 2 runs (4 atoms, 75 k-points): 6 s (bands at 9 k-points) and 13 s (bands at 51 k-points) on 4 vCPUs (Intel Xeon)."]}}